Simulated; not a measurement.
{"material": "HfO2 with Sc on 6.25% of the cation sites and compensating vacancies on 1.56% of the O sites, as a (001) film at -2% biaxial strain", "wanted": "its permittivity, stiffness and piezoelectric constants", "series": ["Fluorite oxides with 2 Sc on cation sites and 1 anion vacancy, in a cell of 32 formula units, as a (001) film at -2% strain: the host changes", "HfO2 with 2 X on cation sites and 1 anion vacancy, in a cell of 32 formula units, as a (001) film at -2% strain: the element X changes", "HfO2 with 2 Sc on cation sites and 1 anion vacancy, in a cell of 32 formula units, as a (001) film: the strain changes", "HfO2 with 2n Sc on cation sites and n anion vacancies, in a cell of 32 formula units, as a (001) film at -2% strain: the number n changes"], "method": "Plane-wave PAW DFT in our DFT code, at 0 K, in a neutral periodic cell of 32 formula units, Hf30Sc2O63, with a smooth cutoff centred at 570 eV (510 in HSE06). Structures were searched with the learned potential PET-MAD, and relaxed on the forces of r²SCAN+rVV10. The cations are in one fixed quasi-random arrangement. Vacancies and guest anions are on the lowest sites that a search of each stress-free phase found. The search for the tetragonal phase leans against forms in which Hf and Zr lose their eighth bond, so such a form can lie lower. The film is a bulk cell with no surfaces, whose plane is held at this strain from the same composition's stress-free polar phase (positive is tensile). It can stretch and shear out of that plane. The other phases are clamped to that plane, each in the lowest of the orientations that fit it best. One that wasn't found may last in an orientation that fits less well. Values in r²SCAN, PBEsol and LDA are each relaxed again in that functional, on its own lattice. Gaps are between the last filled and the first empty level on four k-points that include Γ, after a search for lower electronic states, and HSE06's are on the r²SCAN+rVV10 structures. Optical permittivities and Born charges are by perturbation theory, on k-points that our DFT code refines. The ions' harmonic response, the stiffness and the Berry phases are by finite differences on the k-point (¼, ¼, ¼).", "definitions": "Permittivities are relative and at fixed strain, stiffnesses are at fixed field, and piezoelectric constants are the proper ones. All are those of one domain, with no part from moving walls, hopping defects or a change of phase. Axes 1, 2 and 3 are x, y and z, which lie along or near each cell's a, b and c. In the polar phase a is the long axis, and c points along the polarisation as counted from the fluorite structure. The tetragonal phase has a cell like the fluorite's, and its fourfold axis is that of its largest shift, which is usually a. d33f is along the normal of the film, with the plane across it clamped. A mean is a third of the trace. Stiffnesses are the slopes of the stress in the strained state, and C13 is that of σ3. The effective polar frequency is that at which one vibration with all the Born charges' strength would give the ions' part of the permittivity. The shifts are means along axis 3, for a field or a strain along it, and linearity is tested only there. Coordinations are Hoppe's effective ones.", "known_errors": ["Mean errors of r²SCAN+rVV10 against measurements at room temperature, with marks that were set beforehand: monoclinic and polar fluorites' static permittivity, 17% on 4 values (mark 25%); bulk yttria-stabilised zirconia's static permittivity, 21% on 4 values (mark 20%) and 44% on 1 change with doping, which misses; doped tetragonal and cubic films' static permittivity, 41% on 6 values (mark 25%), which misses; yttria-stabilised zirconia's optical permittivity, 9% on 1 value (mark 10%).", "For HfO2 and its alloys alone, the sizes were off by these amounts: static permittivity −31 to +145% (8 values).", "For ZrO2 and its alloys alone, the sizes were off by these amounts: static permittivity −11 to +27% (6 values); optical permittivity +9% (1 value).", "Laboratories differ by up to about half on these permittivities. Stiffnesses, piezoelectric constants, strained films and uncompensated vacancies weren't checked against measurements.", "Against denser k-meshes, in one or two doped cells, the semilocal permittivities, stiffnesses and e33 moved by 0.2% at most, and the shears' e by under 2%, but the one k-point splits tetragonal HfO2's two equal principal values by up to 6%.", "In 16 polar cells VASP, along our DFT code's patterns of shifts, differed on average by 2.9% in the ions' part of ε33, 3.7% in e33 and 0.6% in C33.", "In 3 doped hafnias, the standard deviation between two or three quasi-random arrangements was 0 to 2% in the monoclinic phase's mean static permittivity, 1 to 5% in the polar one's, 18 to 39% in the tetragonal one's and 7 to 43% in e33.", "In 5 doped zirconias, the standard deviation between two or three quasi-random arrangements was 0 to 1% in the monoclinic phase's mean static permittivity, 1 to 10% in the polar one's, 2 to 7% in the tetragonal one's and 3 to 32% in e33."], "phases": {"polar orthorhombic (Pca2₁)": {"mean_static_permittivity": {"r²SCAN+rVV10": 19.5, "r²SCAN": 19.9, "PBEsol": 20.7}, "static_permittivity_normal_to_the_film": {"r²SCAN+rVV10": 21.0, "r²SCAN": 21.4, "PBEsol": 22.0, "LDA": 21.0}, "static_permittivity_11_22_33": {"r²SCAN+rVV10": [17.3, 20.1, 21.0], "r²SCAN": [17.7, 20.6, 21.4], "PBEsol": [18.4, 21.7, 22.0], "LDA": [17.6, 20.9, 21.0]}, "mean_optical_permittivity": {"r²SCAN+rVV10": 4.71, "r²SCAN": 4.69, "PBEsol": 5.11, "LDA": 5.14}, "e33_C_per_m2": {"r²SCAN+rVV10": -0.69, "r²SCAN": -0.53, "PBEsol": -0.63, "LDA": -0.8}, "e31_C_per_m2": {"r²SCAN+rVV10": -0.72, "r²SCAN": -0.84, "PBEsol": -0.7, "LDA": -0.55}, "e32_C_per_m2": {"r²SCAN+rVV10": -1.4, "r²SCAN": -1.35, "PBEsol": -1.35, "LDA": -1.36}, "e15_C_per_m2": {"r²SCAN+rVV10": -0.01, "r²SCAN": -0.04, "PBEsol": -0.01, "LDA": 0.04}, "e24_C_per_m2": {"r²SCAN+rVV10": 0.75, "r²SCAN": 0.75, "PBEsol": 0.79, "LDA": 0.83}, "d33f_pm_per_V": {"r²SCAN+rVV10": -1.57, "r²SCAN": -1.2, "PBEsol": -1.49, "LDA": -1.81}, "C11_C22_C33_GPa": {"r²SCAN+rVV10": [462, 417, 439], "r²SCAN": [451, 417, 439], "PBEsol": [441, 397, 420], "LDA": [470, 416, 439]}, "C23_C13_C12_GPa": {"r²SCAN+rVV10": [155, 145, 205], "r²SCAN": [153, 139, 197], "PBEsol": [151, 143, 197], "LDA": [161, 158, 215]}, "C44_C55_C66_GPa": {"r²SCAN+rVV10": [95, 102, 145], "r²SCAN": [94, 98, 142], "PBEsol": [87, 95, 137], "LDA": [91, 103, 145]}, "gap_eV": {"r²SCAN+rVV10": 3.86, "r²SCAN": 3.95, "PBEsol": 3.48, "LDA": 3.41, "HSE06": 5.02}, "lattice_constants_A": {"r²SCAN+rVV10": [5.12, 4.918, 5.122], "r²SCAN": [5.135, 4.929, 5.136], "PBEsol": [5.117, 4.917, 5.122], "LDA": [5.071, 4.877, 5.08]}, "what_explains_them_in_r²SCAN+rVV10": {"angles_deg": [89.8, 89.8, 90.0], "volume_per_cation_site_A3": 32.25, "density_g_per_cm3": 10.384, "by_element": {"Sc": {"coordination": 6.3, "bond_A": 2.117, "bader_charge_e": 2.11, "mean_born_charge_e": 3.91, "shift_against_O_pm_per_MV_per_cm": 0.83, "shift_against_O_pm_per_percent_of_strain": -0.87}, "Hf": {"coordination": 6.7, "bond_A": 2.112, "bader_charge_e": 2.72, "mean_born_charge_e": 5.18, "shift_against_O_pm_per_MV_per_cm": 0.64, "shift_against_O_pm_per_percent_of_strain": -0.67}, "O": {"coordination": 3.4, "bond_A": 2.111, "bader_charge_e": -1.36, "mean_born_charge_e": -2.59}}, "mean_stress_in_the_plane_GPa": -10.2, "anions'_mean_polar_shift_A": 0.285, "vacancies'_and_guest_anions'_sites": [{"what": "anion vacancy", "bonded_sites": ["Hf", "Hf", "Sc"], "nearest_dopant_A": 2.0}], "effective_polar_frequency_per_cm": 329, "ions'_part_of_the_permittivity_33": {"linear": 16.3, "between fields of ±1 MV/cm": 16.3}, "with_the_ions_clamped": {"e33_C_per_m2": 0.63, "C33_GPa": 468}, "ions'_part_of_e33_C_per_m2": {"linear": -1.32, "between strains of ±0.5%": -1.32}}}, "tetragonal (P4₂/nmc)": {"orientation": "It has its fourfold axis in the film's plane.", "mean_static_permittivity": {"r²SCAN+rVV10": 42.1, "r²SCAN": 50.3, "PBEsol": 46.1, "LDA": 37.9}, "static_permittivity_normal_to_the_film": {"r²SCAN+rVV10": 60.6, "r²SCAN": 75.9, "PBEsol": 67.1, "LDA": 52.1}, "static_permittivity's_principal_values": {"r²SCAN+rVV10": [17.9, 45.8, 62.6], "r²SCAN": [17.9, 54.3, 78.8], "PBEsol": [19.2, 50.1, 69.0], "LDA": [19.3, 41.4, 53.1]}, "mean_optical_permittivity": {"r²SCAN+rVV10": 4.77, "r²SCAN": 4.74, "PBEsol": 5.19, "LDA": 5.22}, "gap_eV": {"r²SCAN+rVV10": 4.65, "r²SCAN": 4.69, "PBEsol": 4.15, "LDA": 4.14, "HSE06": 5.81}, "lattice_constants_A": {"r²SCAN+rVV10": [5.12, 4.918, 5.085], "r²SCAN": [5.135, 4.929, 5.099], "PBEsol": [5.117, 4.917, 5.083], "LDA": [5.071, 4.877, 5.038]}, "share_of_Hf_and_Zr_with_eight_bonds_of_those_that_vacancies_allow": {"r²SCAN+rVV10": 1.0, "r²SCAN": 1.0, "PBEsol": 1.0, "LDA": 1.0}, "what_explains_them_in_r²SCAN+rVV10": {"angles_deg": [89.7, 90.0, 90.0], "volume_per_cation_site_A3": 32.01, "density_g_per_cm3": 10.46, "by_element": {"Sc": {"coordination": 6.6, "bond_A": 2.156, "bader_charge_e": 2.12, "mean_born_charge_e": 3.96, "shift_against_O_pm_per_MV_per_cm": 2.04}, "Hf": {"coordination": 6.9, "bond_A": 2.133, "bader_charge_e": 2.74, "mean_born_charge_e": 5.28, "shift_against_O_pm_per_MV_per_cm": 2.09}, "O": {"coordination": 3.5, "bond_A": 2.134, "bader_charge_e": -1.37, "mean_born_charge_e": -2.64}}, "mean_stress_in_the_plane_GPa": -8.4, "anions'_mean_tetragonal_shift_along_a_b_c_A": [0.22, 0.0, 0.0], "vacancies'_and_guest_anions'_sites": [{"what": "anion vacancy", "bonded_sites": ["Hf", "Hf", "Hf", "Sc"], "nearest_dopant_A": 2.0}], "effective_polar_frequency_per_cm": 209, "ions'_part_of_the_permittivity_33": {"linear": 55.6, "between fields of ±1 MV/cm": 55.5}}}, "monoclinic (P2₁/c)": {"orientation": "It has its long axis (when stress-free) along the film's normal and its twofold axis in the film's plane.", "mean_static_permittivity": {"r²SCAN+rVV10": 16.3, "r²SCAN": 16.6, "PBEsol": 17.2, "LDA": 16.5}, "static_permittivity_normal_to_the_film": {"r²SCAN+rVV10": 14.4, "r²SCAN": 14.7, "PBEsol": 15.0, "LDA": 14.4}, "static_permittivity's_principal_values": {"r²SCAN+rVV10": [14.0, 17.1, 17.9], "r²SCAN": [14.2, 17.5, 18.2], "PBEsol": [14.6, 18.0, 18.9], "LDA": [14.1, 17.3, 18.2]}, "mean_optical_permittivity": {"r²SCAN+rVV10": 4.58, "r²SCAN": 4.55, "PBEsol": 4.96, "LDA": 4.99}, "gap_eV": {"r²SCAN+rVV10": 4.08, "r²SCAN": 4.16, "PBEsol": 3.68, "LDA": 3.6, "HSE06": 5.27}, "lattice_constants_A": {"r²SCAN+rVV10": [5.12, 4.918, 5.334], "r²SCAN": [5.135, 4.929, 5.363], "PBEsol": [5.117, 4.917, 5.346], "LDA": [5.071, 4.877, 5.298]}, "what_explains_them_in_r²SCAN+rVV10": {"angles_deg": [98.1, 90.0, 90.0], "volume_per_cation_site_A3": 33.25, "density_g_per_cm3": 10.072, "by_element": {"Sc": {"coordination": 6.0, "bond_A": 2.103, "bader_charge_e": 2.1, "mean_born_charge_e": 3.89, "shift_against_O_pm_per_MV_per_cm": 0.5}, "Hf": {"coordination": 6.6, "bond_A": 2.104, "bader_charge_e": 2.71, "mean_born_charge_e": 5.12, "shift_against_O_pm_per_MV_per_cm": 0.39}, "O": {"coordination": 3.4, "bond_A": 2.104, "bader_charge_e": -1.36, "mean_born_charge_e": -2.56}}, "mean_stress_in_the_plane_GPa": -10.0, "vacancies'_and_guest_anions'_sites": [{"what": "anion vacancy", "bonded_sites": ["Hf", "Hf", "Sc"], "nearest_dopant_A": 2.0}], "effective_polar_frequency_per_cm": 365, "ions'_part_of_the_permittivity_33": {"linear": 10.0, "between fields of ±1 MV/cm": 10.0}}}}, "changes": {"from": "HfO2 with Sc on 6.25% of the cation sites and compensating vacancies on 1.56% of the O sites, as a (001) film at 0% biaxial strain", "the polar phase's static permittivity normal to the film": {"r²SCAN+rVV10": -0.7, "r²SCAN": -0.9, "PBEsol": -0.7, "LDA": -0.4, "methods_agree_on_the_sign": "yes"}, "the polar phase's e33, in C/m²": {"r²SCAN+rVV10": 0.56, "r²SCAN": 0.6, "PBEsol": 0.57, "LDA": 0.53, "methods_agree_on_the_sign": "yes"}, "the polar phase's d33 with its plane clamped, in pm/V": {"r²SCAN+rVV10": 1.51, "r²SCAN": 1.6, "PBEsol": 1.6, "LDA": 1.49, "methods_agree_on_the_sign": "yes"}, "the tetragonal phase's static permittivity normal to the film, with its fourfold axis in the film's plane": {"methods_agree_on_the_sign": "yes", "note": "In at least one method the other case's tetragonal cell is far from its pure phase."}, "the monoclinic phase's static permittivity normal to the film, with its long axis (when stress-free) along the film's normal and its twofold axis in the film's plane": {"r²SCAN+rVV10": -0.3, "r²SCAN": -0.3, "PBEsol": -0.4, "LDA": -0.2, "methods_agree_on_the_sign": "too close to tell"}}, "r²SCAN+rVV10_structure_of_the_polar_phase": {"cell_A": [[10.239, 0.0, 0.0], [0.0, 9.837, 0.0], [0.039, 0.03, 10.245]], "fractional_positions": {"Sc": "0.9844 0.9941 0.9981; 0.7746 0.4722 0.7405", "Hf": "0.9824 0.9900 0.5028; 0.0143 0.7589 0.7544; 0.0179 0.7611 0.2507; 0.9803 0.4905 0.9983; 0.9832 0.4904 0.4990; 0.0177 0.2574 0.7511; 0.0178 0.2589 0.2481; 0.7670 0.9870 0.7504; 0.7697 0.9937 0.2521; 0.7424 0.7677 0.0165; 0.7342 0.7583 0.4994; 0.7674 0.4903 0.2519; 0.7353 0.2587 0.0013; 0.7337 0.2578 0.4987; 0.4843 0.9904 0.9953; 0.4827 0.9940 0.4966; 0.4999 0.7654 0.7397; 0.5156 0.7603 0.2492; 0.4868 0.4904 0.0018; 0.4852 0.4881 0.5019; 0.5190 0.2607 0.7517; 0.5165 0.2602 0.2494; 0.2607 0.9929 0.7501; 0.2662 0.9905 0.2477; 0.2305 0.7610 0.0010; 0.2298 0.7589 0.4989; 0.2685 0.4889 0.7511; 0.2673 0.4907 0.2499; 0.2319 0.2606 0.0022; 0.2328 0.2600 0.4994", "O": "0.8648 0.8506 0.8777; 0.8781 0.8480 0.6272; 0.8708 0.8529 0.3777; 0.8806 0.8538 0.1316; 0.9133 0.5953 0.8236; 0.8150 0.5851 0.5634; 0.9361 0.5878 0.3175; 0.8136 0.5885 0.0707; 0.8748 0.3446 0.8754; 0.8825 0.3476 0.6233; 0.8697 0.3522 0.3745; 0.8809 0.3550 0.1253; 0.9359 0.0827 0.8069; 0.8114 0.0835 0.5668; 0.9358 0.0893 0.3221; 0.8157 0.0896 0.0719; 0.6208 0.8627 0.8711; 0.6268 0.8965 0.6246; 0.6190 0.8964 0.3747; 0.6309 0.9026 0.1253; 0.5712 0.6565 0.5802; 0.6851 0.6637 0.3173; 0.5703 0.6624 0.0665; 0.6246 0.4011 0.8745; 0.6307 0.3919 0.6236; 0.6197 0.3979 0.3751; 0.6314 0.3966 0.1262; 0.6816 0.1540 0.8247; 0.5639 0.1617 0.5680; 0.6842 0.1634 0.3180; 0.5628 0.1629 0.0659; 0.3637 0.8538 0.8718; 0.3750 0.8563 0.6204; 0.3684 0.8523 0.3729; 0.3834 0.8532 0.1214; 0.4466 0.5891 0.8188; 0.3199 0.5921 0.5729; 0.4361 0.5888 0.3208; 0.3177 0.5895 0.0684; 0.3726 0.3531 0.8757; 0.3812 0.3522 0.6259; 0.3706 0.3535 0.3760; 0.3802 0.3527 0.1259; 0.4383 0.0818 0.8121; 0.3129 0.0881 0.5659; 0.4359 0.0874 0.3159; 0.3174 0.0863 0.0634; 0.1177 0.8957 0.8746; 0.1279 0.8963 0.6257; 0.1193 0.8988 0.3762; 0.1332 0.8947 0.1272; 0.1827 0.6586 0.8186; 0.0649 0.6606 0.5706; 0.1852 0.6616 0.3197; 0.0631 0.6620 0.0673; 0.1203 0.4000 0.8750; 0.1324 0.3984 0.6259; 0.1200 0.3972 0.3744; 0.1307 0.4008 0.1250; 0.1877 0.1654 0.8189; 0.0649 0.1626 0.5667; 0.1875 0.1636 0.3157; 0.0672 0.1638 0.0695"}}, "run_times": ["one phase's search with PET-MAD, and its r²SCAN+rVV10 relaxations in our DFT code, 3 runs (95 atoms): 795 to 1,087 s each on 4 vCPUs (AMD EPYC).", "one phase's search with PET-MAD, and its r²SCAN+rVV10 relaxations in our DFT code, 3 runs (95 atoms): 920 to 1,996 s each on 8 vCPUs (AMD EPYC).", "one phase's r²SCAN+rVV10 relaxations in our DFT code as a clamped film, with starts and steps from PET-MAD, 3 runs (95 atoms): 244 to 653 s each on 8 vCPUs (AMD EPYC 9755).", "r²SCAN+rVV10 relaxations and responses to fields and strains, for 3 phases, in our DFT code (95 atoms): 7,220 s on 16 vCPUs (AMD EPYC 9755).", "the phases relaxed again in r²SCAN, in our DFT code, with steps from PET-MAD (95 atoms): 424 s on 8 vCPUs (AMD EPYC 9755).", "r²SCAN relaxations and responses to fields and strains, for 3 phases, in our DFT code (95 atoms): 14,291 s on 8 vCPUs (Intel Xeon).", "the phases relaxed again in PBEsol, in our DFT code, with steps from PET-MAD (95 atoms): 192 s on 8 vCPUs (AMD EPYC 9755).", "PBEsol relaxations and responses to fields and strains, for 3 phases, in our DFT code (95 atoms): 7,944 s on 16 vCPUs (Intel Xeon).", "the phases relaxed again in LDA, in our DFT code, with steps from PET-MAD (95 atoms): 307 s on 8 vCPUs (AMD EPYC 9755).", "LDA relaxations and responses to fields and strains, for 3 phases, in our DFT code (95 atoms): 5,420 s on 8 vCPUs (Intel Xeon).", "HSE06 single points in our DFT code, with a search for lower electronic states (95 atoms): 1,017 s on 16 vCPUs (AMD EPYC)."]}